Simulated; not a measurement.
{"formula": "Ca4Nb2O9", "space_group": "P2_1/c", "property": "pair of antisites", "of": {"defect": "Ca and Nb on each other's sites", "charge": 0}, "method": {"name": "r²SCAN supercell, relaxed in a fixed cell", "program": "dft", "known_error": "It wasn't checked against measurement; in seven tests a larger cell changed it by up to 0.34 eV, and may change it by more where the two atoms aren't neighbours or leave their sites."}, "notes": ["Two nearby atoms of unlike elements, from among Ca and Nb, were exchanged in a supercell of 120 atoms that repeats every 11.0 Å, and all atoms were relaxed in the fixed cell.", "Only the neutral defect was calculated, though in a crystal with a gap a charged one may cost less.", "An element's sites are numbered in the order in which the structure lists them.", "The remaining notes are on the crystal's structure and ground state.", "In a wide-gap oxide of Ti, V, Nb, Ta, Mo or W, the gap in r²SCAN is typically 0 to 15% below the measured edge of absorption, by our tests."], "structure": {"cell": {"a": 9.82, "b": 5.522, "c": 17.049, "beta": 123.98}, "sites": [["Ca", "2a", 0, 0, 0], ["Ca", "2d", 0.5, 0, 0.5], ["Ca", "4e", 0.0449, 0.0204, 0.3917], ["Ca", "4e", 0.2865, 0.5022, 0.7705], ["Ca", "4e", 0.3776, 0.0165, 0.0738], ["Nb", "4e", 0.1768, 0.5103, 0.3371], ["Nb", "4e", 0.3301, 0.5082, 0.1621], ["O", "4e", 0.0474, 0.7005, 0.7502], ["O", "4e", 0.1244, 0.616, 0.4246], ["O", "4e", 0.1714, 0.1699, 0.5515], ["O", "4e", 0.1995, 0.7019, 0.6291], ["O", "4e", 0.2232, 0.0926, 0.7342], ["O", "4e", 0.2636, 0.2096, 0.4026], ["O", "4e", 0.3798, 0.6778, 0.3989], ["O", "4e", 0.4435, 0.6183, 0.1066], ["O", "4e", 0.479, 0.2133, 0.2175]], "relaxed_in": "r²SCAN", "starting_structure": "a calculated one from the Materials Project"}, "values": {"energy_to_exchange_two_nearby_atoms_eV": 2.04}, "ground_state": {"method": "r²SCAN", "program": "dft", "energy_above_hull_meV_per_atom": 0, "magnetic_order": "none"}, "notes_on_the_results": {"notes": ["The cheapest pair is Ca2–Nb1 (3.98 Å), whose exchange takes 2.04 eV.", "The mean distance to the atoms that were nearest to each site goes from 2.28 to 2.01 Å with Nb on Ca2's site (6 O, which end at 1.87 to 2.15 Å) and from 1.95 to 2.25 Å with Ca on Nb1's site (4 O, which end at 2.16 to 2.34 Å). The distances that shorten by 0.4 Å or more, to under 3.6 Å, are 1 Nb–O from 2.28 to 1.87 Å, 1 O–O from 3.41 to 2.77 Å, 2 O–O from 3.29 to 2.87 Å and 3 O–O from 3.42 to 2.95 Å.", "The crystal's gap in r²SCAN is 3.90 eV, and the swap leaves 12.0 electrons in it, about 0.6 eV above the valence band (from 0.3 to 1.0 eV in this cell). Further filled levels lie up to about 0.1 eV above the valence band.", "A learned potential (PET-OMat) gave DFT its first guesses, and found no other low minimum by pushing the atoms around this pair, leaving aside any in which it goes back. Also relaxed: Ca2–Nb1 (3.90 Å), 0.04 eV higher; Ca2–Nb2 (3.95 Å), 0.08 eV higher; Ca1–Nb1 (4.01 Å), 0.21 eV higher; Ca1–Nb2 (4.00 Å), 0.23 eV higher; Ca1–Nb2 (3.94 Å), 0.28 eV higher; Ca5–Nb2 (3.34 Å), 0.84 eV higher; Ca5–Nb1 (3.75 Å), 1.14 eV higher; Ca5–Nb2 (3.26 Å), 1.33 eV higher; Ca4–Nb1 (3.33 Å), 1.35 eV higher; Ca5–Nb1 (3.36 Å), 1.36 eV higher; Ca4–Nb1 (3.44 Å), 1.40 eV higher; Ca3–Nb1 (3.44 Å), 1.41 eV higher; and 1 more. Further pairs were relaxed only with that potential, which puts Ca3–Nb1 (3.35 Å), Ca3–Nb2 (3.26 Å), Ca4–Nb2 (3.27 Å) and 3 more higher, though it can misrank them."]}, "run_times": {"this_property": ["The learned potential PET-OMat, relaxations of a supercell with an antisite pair (120 atoms, 20 defect positions): 3.3 min on 16 vCPUs (AMD EPYC).", "r²SCAN relaxation in a fixed cell, 15 runs (120 atoms, 6 k-points): from 69 s (6 steps) to 1.7 min (9 steps) on 16 vCPUs (AMD EPYC), summing to 20 min.", "r²SCAN single point, 31 runs (120 atoms): from 77 s (6 k-points, spin-polarised) to 2.0 min (16 k-points) on 16 vCPUs (AMD EPYC), summing to 48 min.", "r²SCAN single point, 2 runs (60 atoms): 73 s (12 k-points) and 3.9 min (32 k-points) on 4 vCPUs.", "Together these used 19 vCPU-hours.", "Its runs, timed or not, include those on the perfect crystal."]}}